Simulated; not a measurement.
{"formula": "Sc4Ge2Sb", "space_group": "I-42d", "property": "orbital make-up of the electronic states", "method": {"name": "r²SCAN, with Löwdin's projections of the states", "program": "our DFT code", "known_error": "In our tests on 61 crystals, our DFT code and VASP agreed within 0.05 eV on a centre and 1 point on a share nine times in ten, but another choice of orbitals often changes a share by 10 to 60% of itself, and typically moves a centre by 0.1 eV, or by 0.3 for an early metal's d and 0.7 for a metal's p."}, "notes": ["Our DFT code projects the states on free atoms' orbitals, made orthogonal by Löwdin's method, and our own script averages over energy, so counts and shares are approximate.", "A shell's centre is the mean energy of the middle 80% of its filled states, over all its element's atoms, and its marks are the means around their 10% and 90% points. Its count includes its share of the bonds, so a formally empty shell has one too.", "Energies are from the Fermi level, and states are counted down to −17 eV. A shell may have gaps between its marks, so its centre is a mean and needn't be a level. Weight in a distant band can pull a mark far out, and the centre too.", "Densities of states are of both spins, and are converged to about 5%, except beside narrow peaks and in dips. Those at the Fermi level are averaged over about 0.1 eV, so beside a steep edge they take in its tail.", "The rest of the states lies in shells that aren't named, such as most elements' outer s, or in no orbital, as between the atoms. Most metals' empty p shells aren't projected on, so their neighbours' counts and shares take in part of that weight.", "The d shell of Sc is wide enough to take in part of the neighbours' states, so its weight in the filled states and at the Fermi level can be too high.", "These states are calculated without spin–orbit coupling, which would split Sb 5p."], "caution": "The crystal's structure or ground state is in some doubt; see the notes after the results.", "values": {"filled_shells": {"Sc 3d": {"electrons_per_atom": 1.8, "centre_eV": -2.05, "lower_mark_eV": -6.0, "upper_mark_eV": -0.4}, "Ge 4s": {"electrons_per_atom": 1.5, "centre_eV": -8.61, "lower_mark_eV": -9.2, "upper_mark_eV": -6.9}, "Ge 4p": {"electrons_per_atom": 3.4, "centre_eV": -2.35, "lower_mark_eV": -4.2, "upper_mark_eV": -1.2}, "Sb 5s": {"electrons_per_atom": 1.6, "centre_eV": -10.09, "lower_mark_eV": -10.6, "upper_mark_eV": -7.8}, "Sb 5p": {"electrons_per_atom": 4.0, "centre_eV": -3.28, "lower_mark_eV": -4.6, "upper_mark_eV": -1.5}}, "states_at_the_fermi_level_per_eV_per_atom": 0.62, "mean_states_per_eV_per_atom_in_ranges_from_the_fermi_level": {"−1.5 to 0 eV": 0.46, "−0.3 to 0 eV": 0.47, "0 to 0.3 eV": 0.72, "0 to 1.5 eV": 0.81}, "shares_at_the_fermi_level_percent": {"Sc 3d": 89, "Ge 4p": 3, "Sb 5p": 1, "the rest": 7}, "states_at_the_fermi_level_per_eV_per_atom_of_its_element": {"Sc 3d": 0.96, "Ge 4s": 0.004, "Ge 4p": 0.064, "Sb 5s": 0.004, "Sb 5p": 0.059}}, "structure": {"cell": {"a": 8.465, "c": 8.305}, "sites": [["Sc", "16e", 0.0722, 0.1717, 0.3154], ["Ge", "8d", 0.3681, 0.25, 0.125], ["Sb", "4a", 0, 0, 0]], "relaxed_in": "r²SCAN", "starting_structure": "a calculated one from the Alexandria database"}, "ground_state": {"method": "r²SCAN", "program": "our DFT code", "energy_above_hull_meV_per_atom": 49, "magnetic_order": "ferromagnetic"}, "notes_on_the_results": {"notes": ["Within 1.5 eV of the Fermi level the density of states, per eV and atom and averaged over about 0.1 eV, is highest (1.16) at the lower end of that range. Within 1.5 eV of the Fermi level it is lowest (0.074) at −0.45 eV.", "The remaining notes are on the crystal's structure and ground state.", "DFT often gives a metal weak moments that the real one lacks, so this one's may not be real."]}, "run_times": {"this_property": ["Our DFT code, r²SCAN single point with density of states (14 atoms, 6×6×6 k-mesh, 11×11×11 k-mesh for the density of states, spin-polarised): 3.0 min on 16 vCPUs (Intel Xeon)."]}}